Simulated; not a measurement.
{"formula": "Pd12Au3Ge", "space_group": "P4/mmm", "property": "plasma frequency and Fermi velocity", "method": {"name": "r²SCAN", "program": "The DFT code and BoltzTraP2 26.3.1", "known_error": "In our tests on 28 metals, its plasma frequencies missed the measured ones by 13% in the median and were mostly too high, most of all in the magnets Fe and FeSn, at 1.7 and 2.6 times the measured."}, "notes": ["BoltzTraP2 interpolated the bands from 3655 irreducible k-points. The sums over the Fermi surface are at 300 K, without spin–orbit coupling. The plasma frequency is Drude's, unscreened. All electrons are taken to have one mean free path λ, which isn't calculated. Correlations that make electrons heavier are left out.", "These are the figures of the magnetic order that is given, and can change much with that order."], "caution": "The crystal's structure or ground state is in some doubt; see the notes after the results.", "values": {"plasma_frequency_eV": 4.32, "rms_fermi_velocity_1e5_m_per_s": 3.32, "resistivity_times_mean_free_path_1e-16_ohm_m2": 10.5, "lowest_plasma_frequency_eV": 4.26, "highest_plasma_frequency_eV": 4.35, "resistivity_times_mean_free_path_along_best_axis_1e-16_ohm_m2": 10.5, "resistivity_times_mean_free_path_along_worst_axis_1e-16_ohm_m2": 10.6, "spin_polarisation_of_current_percent": 3}, "structure": {"cell": {"a": 3.992, "c": 15.402}, "sites": [["Pd", "1a", 0, 0, 0], ["Pd", "1b", 0, 0, 0.5], ["Pd", "2g", 0, 0, 0.2543], ["Pd", "4i", 0, 0.5, 0.1272], ["Pd", "4i", 0, 0.5, 0.3832], ["Au", "1c", 0.5, 0.5, 0], ["Au", "2h", 0.5, 0.5, 0.2545], ["Ge", "1d", 0.5, 0.5, 0.5]], "relaxed_in": "r²SCAN", "starting_structure": "a calculated one from the Alexandria database"}, "ground_state": {"method": "r²SCAN", "program": "dft", "energy_above_hull_meV_per_atom": 27, "magnetic_order": "ferromagnetic", "kind_of_order_is_decided_in_this_method": false}, "notes_on_the_results": {"notes": ["The plasma frequency is 4.35 eV in the ab plane and 4.26 along c, with a root mean square of 4.32.", "The resistivity times λ is 10.5 × 10⁻¹⁶ Ω m² in the ab plane and 10.6 along c, with a harmonic mean of 10.5.", "The mean plasma frequency is 3.09 eV for the majority spin and 3.01 eV for the minority spin, which add in squares. In these sums the two spins have 0.45 and 0.54 states per eV and atom, with root-mean-square velocities of 3.51 and 3.15 × 10⁵ m/s. With one relaxation time, the current's spin polarisation is 3%, in favour of the majority spin.", "The remaining notes are on the crystal's structure and ground state.", "The magnetic order is undecided, since a rougher run with opposed spins, which are slight within the atomic spheres, ended near or below parallel spins and wasn't followed up. DFT often gives a metal weak moments that the real one lacks, so this one's may not be real."]}, "run_times": {"this_property": ["r²SCAN single point with band energies, 33 runs (16 atoms, 864 k-points, spin-polarised): from 45 s (bands at 44 k-points) to 3.2 min (bands at 281 k-points) on 16 vCPUs, summing to 49 min.", "BoltzTraP2, band interpolation and Boltzmann transport, 5 runs (16 atoms, 33 bands): from 5 s (44 irreducible k-points) to 29 s (1,377 irreducible k-points) on 4 vCPUs (AMD EPYC), summing to 67 s.", "BoltzTraP2, band interpolation and Boltzmann transport (16 atoms, 33 bands, 3,655 irreducible k-points): 80 s on 32 vCPUs (AMD EPYC).", "Together these used 14 vCPU-hours."]}}